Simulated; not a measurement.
{"formula": "Sr2Ir3O8", "space_group": "C2/m", "property": "a calculation that gave no result", "of": {"calculation": "spin-polarised G₀W₀", "settings": {"start": "HSE06"}}, "method": {"name": "spin-polarised G₀W₀, for the crystal as relaxed in r²SCAN", "program": "VASP 6.6.1"}, "notes": ["The remaining notes are on the crystal's structure and ground state.", "The ground state's two gaps alone don't show whether spin–orbit coupling has inverted the bands.", "The magnetic orders were compared without spin–orbit coupling, which is strong on Ir, and can change which is lowest.", "r²SCAN can choose the wrong magnetic order, or give one to a crystal that really has none."], "caution": "The crystal's structure or ground state is in some doubt; see the notes after the results.", "structure": {"cell": {"a": 11.358, "b": 6.361, "c": 5.391, "beta": 110.76}, "sites": [["Sr", "4i", 0.2801, 0, 0.8325], ["Ir", "2a", 0, 0, 0], ["Ir", "4h", 0, 0.2546, 0.5], ["O", "4i", 0.0918, 0, 0.4088], ["O", "4i", 0.4013, 0, 0.5409], ["O", "8j", 0.097, 0.2189, 0.8868]], "relaxed_in": "r²SCAN", "starting_structure": "a calculated one from the Alexandria database"}, "ground_state": {"method": "r²SCAN", "program": "our DFT code", "energy_above_hull_meV_per_atom": 27, "magnetic_order": "antiferromagnetic"}, "notes_on_the_results": {"notes": ["GW on this cell needed more memory than we give it.", "The remaining notes are on the crystal's structure and ground state.", "In its magnetic order, a distortion strains the crystal by up to 0.9% and shifts atoms by up to 0.04 Å, which is averaged out in the structure that is given.", "Without a U, the gap in r²SCAN of a compound with moments on an open d shell can be several times too narrow."]}, "run_times": {"this_calculation": ["VASP, G₀W₀@HSE06 quasiparticle energies with ground states in r²SCAN and HSE06 (26 atoms, 2 k-points, 944 bands, 100 eV screening cutoff, spin-polarised): 26 min on 16 vCPUs (AMD EPYC).", "VASP, G₀W₀@HSE06 quasiparticle energies with ground states in r²SCAN and HSE06, out of memory (26 atoms, 2×2×2 k-mesh, 100 eV screening cutoff, spin-polarised): 31 min on 32 vCPUs (Intel Xeon).", "Together these used 23 vCPU-hours."]}}